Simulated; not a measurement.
{"title": "HBr breaking the Si–Si chain bond of (*Si)(*SiH)SiBr₂, on Si(110), with one H on each top Si atom (after 1 HBr)", "sort": "cleavage of a chain bond", "process": "chemical etching, by neutral molecules or atoms in a vacuum, with no ions, light or solvent", "equation": "(*Si)(*SiH)SiBr₂ + HBr(g) → (*Si)SiBr₃ + *SiH₂", "notation": "A star marks an atom that is bound to the rest of the solid, a dot a dangling bond, and (g) one molecule or atom in the gas.", "surface": "Si(110), with one H on each top Si atom. On the reacting Si atom, Br took the place of H. The surface had already been through (*Si)(*SiH)₂SiBr + HBr(g) → (*Si)(*SiH)SiBr₂ + *SiH₂. Each earlier step gave the lowest such product that a search found, whatever its barrier.", "molecules": ["HBr, hydrogen bromide"], "series": [{"series": "A molecule breaks one of a surface atom's bonds (the proton's relay: none; the surface: Si(110), with one H on each top Si atom; the site: 1; the bond: to *SiH (a chain bond); the atom's end groups: Br₂; the atom's bonds to the solid: 2; the earlier steps: 1 × HBr)", "what_changes": "the etchant", "here": "HBr"}, {"series": "A molecule breaks one of a surface atom's bonds (the etchant: HBr; the proton's relay: none; the surface: Si(110), with one H on each top Si atom; the site: 1; the atom's end groups: Br₂; the atom's bonds to the solid: 2; the earlier steps: 1 × HBr; the kind of bond: one to the solid)", "what_changes": "the bond", "here": "to *SiH (a chain bond)"}, {"series": "A molecule breaks one of a surface atom's bonds (the etchant: HBr; the proton's relay: none; the atom's end groups: Br₂; the atom's bonds to the solid: 2; the earlier steps: 1 × HBr; the kind of bond: one to the solid)", "what_changes": "the surface and its site, and where an atom has unlike bonds the one that breaks", "here": "Si(110), with one H on each top Si atom; site 1; (*Si)(*SiH)SiBr₂; bond to *SiH (a chain bond)"}, {"series": "A molecule breaks one of a surface atom's bonds (the etchant: HBr; the proton's relay: none; the surface: Si(110), with one H on each top Si atom; the site: 1; the atom's end groups at first: Br; the kind of bond: one to the solid; the earlier steps' gas: HBr)", "what_changes": "the number of earlier steps on that atom, and where an atom has unlike bonds the one that breaks", "here": "1, (*Si)(*SiH)SiBr₂, bond to *SiH (a chain bond)"}, {"series": "A molecule breaks one of a surface atom's bonds (the etchant: HX; the proton's relay: none; the surface: Si(110), with one H on each top Si atom; the site: 1; the bond: to *SiH (a chain bond); the atom's end groups: X₂; the atom's bonds to the solid: 2; the earlier steps: 1 × HX)", "what_changes": "the halogen X", "here": "Br"}], "method": {"slab": "The slab was cut from the bulk crystal, with 5 atomic layers and an H-capped back. The lowest layer and its H are held. For this record DFT relaxed all but the 24 held atoms of the slab's 86 (Si₆₀H₂₄Br₂), in a periodic cell of 11.53 by 10.87 Å at 90° (1.25 nm²) that is 27.5 Å high. The cell's sides and the held atoms' places were set beforehand, with our DFT code, another plane-wave PAW code.", "dft": "Plane-wave PAW DFT in VASP 6.6.1, with a cutoff of 500 eV, a 2×2 mesh of k-points shifted from Γ by 0.5 and 0.5 of a step, Gaussian smearing of 0.01 eV and a dipole correction. Each gas is one molecule in a box, at the same cutoff. The PAW datasets are VASP's Br_GW, H_GW and Si, whose projectors are applied in real space on slabs. Structures were converged on r²SCAN+rVV10's own forces, to 0.03 eV/Å unless a doubt says otherwise, by our optimiser, in which a learned potential only chooses the next point. Each energy is then a single point from a fresh start, with its total moment held at a whole number. Where a closed shell on a slab had orbitals that polarise easily, or a narrow gap, a start with opposed moments was tried too, and a triplet if that won, if the gap was narrow or, in r²SCAN+rVV10, if one atom had filled and empty levels close together. A molecule with a small gap was tried at other total moments. Other methods began from r²SCAN+rVV10's moments, and on a slab kept an open shell's total. The lowest state is given, and that search can miss a lower one. The values in HSE06-D3(BJ), rev-vdW-DF2 and RPBE are such single points on r²SCAN+rVV10's structures, and not those methods' own minima or saddles. RPBE has no dispersion term, so can put a state that dispersion binds, as it does a large adsorbed molecule, far too high. Short launches in RPBE start each run, seed its spins, and print the charges of r²SCAN+rVV10's orbitals, which they then hold still. Their energies and forces, of which VASP can warn, aren't used. HSE06's exact exchange is on VASP's coarser grid (PRECFOCK = Fast), which by an estimate puts about 1% of such cases off by 0.02 to 0.05 eV, or over 10% of a small value.", "search": "Paths were searched with the potential PET-MAD (PET-MAD-S 1.6, learned from r²SCAN without spin), with D3(BJ) added. From 1 choice of reacting atoms it relaxed 109 poses with the bonds half made, tried to climb from 3 of them to saddles, and drove the bonds from 10 other starts, and found 5 paths, repeats included. 2 of the lowest paths were then tried in DFT. The record gives one that runs downhill from the gas if there is one, and otherwise the lowest, preferring those without side reactions. Each saddle has a negative curvature in DFT, and was followed down on both sides. A lower path, or another reaction altogether, may exist. Any barrier between the gas and the path's start wasn't searched for in DFT. Beside those counts, a second search from 21 new starts, with another learned potential, offered DFT one further path. The path that is given came from it. The lowest product was also sought by a second search, from new starts. DFT also relaxed an adsorbed form that an earlier search had met on this surface, for this step or another. That gave the adsorbed complex.", "clusters": "A value “on a cluster” is the slab's in HSE06-D3(BJ), plus the named method's less HSE06-D3(BJ)'s on H15Br3Si6, which is cut from each structure around the reacting atoms, with H on its 10 cut bonds. A gas is its own cluster. Those runs are PySCF's, all-electron and scalar-relativistic (X2C), with density fitting and no counterpoise correction. The functionals are in x2c-TZVPPall with added diffuse functions, and the VV10 and rVV10 terms are evaluated on densities that were converged without them. Whatever the cluster leaves out, such as most of a molecule's binding by dispersion, stays the hybrid's. As a test of the cut, the change from r²SCAN+rVV10 to HSE06-D3(BJ) in the barrier differs by 0.02 eV between cluster and slab, or 1% of that value. In six steps of deposition, ωB97M-V's values on a cluster lay a mean 0.07 eV (6%) from its values on the whole slab in our DFT code, mostly binding more, and 0.19 eV (25%) for one adsorption.", "zero_point_terms": "They are harmonic, from the vibrations of 11 atoms at and around the reacting bonds, with all the others held. DFT's are from central differences of 0.03 Å, which soften the turning of an X–H, so that a free H₂'s or HF's reads up to about 200i cm⁻¹. "}, "known_errors": ["Where 17 saddles from the same search were set against experiments, mostly for small molecules on silicon and metals, r²SCAN+rVV10's energy from the gas was off by 0.38 eV on average (70% of their mean size), and too low in 16. Against seven measured activation energies of eliminations from silanes, halodisilanes and germanes in the gas, r²SCAN+rVV10 with zero-point terms was off by 0.18 eV on average (8%), and missed our mark on the changes between like reactions (0.28 eV off, or about 100% of their mean size). On those molecules ωB97M-V (7%) and CCSD(T) (5%) met our marks. The highest step of one atom's removal didn't predict the measured activation energies of eight whole etches of Si and SiO₂, and missed our mark. Three of those, all by halogens or their atoms, had a stage for which no path to a stable product was found, and the other five were off by 0.8 eV on average (about 80%). These checks, and any counts of repeated searches, are from calculations in our DFT code, another code. The quickest 26 of 28 steps that were searched afresh in both codes had the same sort of outcome, though in one a search found only a part of the path. Their r²SCAN+rVV10 barriers and other energies differed by a mean 0.018 eV (under 2%), and by at most 0.05 eV but for two reaction energies (0.13 and 0.28 eV), whose searches probably found different products. The other 2 weren't compared.", "In a random 44 steps with a whole barrier, a harder search from another seed moved that by a mean 0.04 eV (3%), and lowered no highest saddle by over 0.05 eV, but in two it found only a barrier 0.3 or 0.5 eV (5 or 48%) higher. Of eight with a partial or stray path, it lowered one by 1.05 eV (75% of those barriers' mean). Of 11 with no barrier, it gave a saddle in one. ", "Energies are electronic ones, extrapolated to no smearing, with no zero-point, thermal or entropy terms and no spin–orbit coupling. They hold for this slab and coverage, and the slab's size wasn't varied for this case.", "A surface that earlier steps prepared may not be in its lowest form. ", "An earlier step can leave the site far uphill, by up to 4 eV on diamond and SiC and about 1 eV on H-ended (110) faces of Si and Ge. The next step can relieve that strain, which may then be half or more of its reaction energy."], "reacting_bonds": {"mechanism_searched": "The reacting Si atom gains Br, and the Si atom from which it parts gains H.", "site_and_mechanism": "directly", "bonds_to_form": ["Si49–Br87", "Si56–H88"], "bonds_to_break": ["Br87–H88", "Si49–Si56"]}, "outcome": "One saddle was found on the path.", "values": [{"quantity": "barrier", "definition": "The energy of the saddle less that of the adsorbed complex. The path itself starts 0.07 eV above the latter, and no barrier between those two was calculated.", "eV": {"r²SCAN+rVV10": 1.56, "HSE06-D3(BJ)": 1.67, "rev-vdW-DF2": 1.48, "RPBE": 1.78, "ωB97M-V on a cluster": 1.76}, "agreement": "The slab's 3 methods with dispersion span 0.19 eV, or 12% of r²SCAN+rVV10's value.", "zero_point_term_to_add_eV": {"r²SCAN+rVV10": -0.03}}, {"quantity": "saddle's energy from the gas", "definition": "The energy of the saddle less that of the reactants apart. It's negative where the saddle lies below the gas's level.", "eV": {"r²SCAN+rVV10": 1.29, "HSE06-D3(BJ)": 1.36, "rev-vdW-DF2": 1.19, "RPBE": 1.81, "ωB97M-V on a cluster": 1.51}, "agreement": "The slab's 3 methods with dispersion agree on the sign, and span 0.17 eV, or 13% of r²SCAN+rVV10's value. RPBE, without dispersion, has the same sign as r²SCAN+rVV10.", "zero_point_term_to_add_eV": {"r²SCAN+rVV10": 0.0}}, {"quantity": "reverse barrier", "definition": "The energy of the saddle less that of the path's end.", "eV": {"r²SCAN+rVV10": 0.73, "HSE06-D3(BJ)": 0.82, "rev-vdW-DF2": 0.65, "RPBE": 0.67, "ωB97M-V on a cluster": 0.92}, "agreement": "The slab's 3 methods with dispersion span 0.17 eV, or 23% of r²SCAN+rVV10's value.", "zero_point_term_to_add_eV": {"r²SCAN+rVV10": -0.07}}, {"quantity": "largest rise", "definition": "Each method's own largest rise from one state to a later one, between the reactants and the products, among the states that it calculated. In r²SCAN+rVV10 it's from the adsorbed complex to the saddle.", "eV": {"r²SCAN+rVV10": 1.56, "HSE06-D3(BJ)": 1.67, "rev-vdW-DF2": 1.48, "RPBE": 1.81, "ωB97M-V on a cluster": 1.76}, "agreement": "The slab's 3 methods with dispersion span 0.19 eV, or 12% of r²SCAN+rVV10's value.", "zero_point_term_to_add_eV": {"r²SCAN+rVV10": -0.03}}, {"quantity": "adsorption energy", "definition": "The energy of the adsorbed complex less that of the reactants apart. It's negative where the gas binds, before it reacts. Only places near the reacting sites were searched.", "eV": {"r²SCAN+rVV10": -0.27, "HSE06-D3(BJ)": -0.31, "rev-vdW-DF2": -0.28, "RPBE": 0.03, "ωB97M-V on a cluster": -0.25}, "agreement": "The slab's 3 methods with dispersion agree on the sign, and span 0.04 eV, or 15% of r²SCAN+rVV10's value.", "zero_point_term_to_add_eV": {"r²SCAN+rVV10": 0.03}}, {"quantity": "reaction energy", "definition": "The energy of the path's end less that of the reactants apart. It's negative where the step releases energy. The product is the minimum in which this path ends, and may not be the lowest.", "eV": {"r²SCAN+rVV10": 0.56, "HSE06-D3(BJ)": 0.54, "rev-vdW-DF2": 0.55, "RPBE": 1.14, "ωB97M-V on a cluster": 0.58}, "agreement": "The slab's 3 methods with dispersion agree on the sign, and span 0.02 eV, or 4% of r²SCAN+rVV10's value. RPBE, without dispersion, has the same sign as r²SCAN+rVV10.", "zero_point_term_to_add_eV": {"r²SCAN+rVV10": 0.07}}], "rate_constants": {"about": "log₁₀ of rates in s⁻¹ over one saddle at one site, by harmonic transition-state theory. Each takes its method's energies, and r²SCAN+rVV10's quantum vibrations of the atoms that the zero-point terms cover, with those under 50 cm⁻¹ raised to that. The spread is that of the methods with dispersion. It isn't the whole error, since tunnelling, other paths, anharmonic motion and the other atoms' entropy are left out. None is given where a barrier is too low for the theory, or from a molecule that the method binds by under 3kT. They haven't been checked against measurements, and aren't rates of growth or etching.", "tables": [{"of": "From the gas over the saddle. It's for a free site and an ideal gas at 1 Torr, and holds while adsorbed molecules mostly desorb again. None is given where they would mostly fill the site.", "rates": [{"celsius": 25, "log10_per_second": {"r²SCAN+rVV10": -19.2, "HSE06-D3(BJ)": -20.3, "rev-vdW-DF2": -17.6, "RPBE": -28.0, "ωB97M-V on a cluster": -22.8}, "spread_in_decades": 5.2}, {"celsius": 250, "log10_per_second": {"r²SCAN+rVV10": -9.7, "HSE06-D3(BJ)": -10.4, "rev-vdW-DF2": -8.8, "RPBE": -14.7, "ωB97M-V on a cluster": -11.8}, "spread_in_decades": 3.0}, {"celsius": 600, "log10_per_second": {"r²SCAN+rVV10": -4.6, "HSE06-D3(BJ)": -5.0, "rev-vdW-DF2": -4.0, "RPBE": -7.6, "ωB97M-V on a cluster": -5.8}, "spread_in_decades": 1.8}]}, {"of": "From the adsorbed complex over the saddle. The molecule can desorb instead, so this doesn't rank gases by how readily they react.", "rates": [{"celsius": 25, "log10_per_second": {"r²SCAN+rVV10": -13.8, "HSE06-D3(BJ)": -15.5, "rev-vdW-DF2": -12.3, "RPBE": null, "ωB97M-V on a cluster": -17.0}, "spread_in_decades": 4.7}, {"celsius": 250, "log10_per_second": {"r²SCAN+rVV10": -2.6, "HSE06-D3(BJ)": -3.7, "rev-vdW-DF2": -1.8, "RPBE": null, "ωB97M-V on a cluster": -4.5}, "spread_in_decades": 2.7}, {"celsius": 600, "log10_per_second": {"r²SCAN+rVV10": 3.3, "HSE06-D3(BJ)": 2.7, "rev-vdW-DF2": 3.8, "RPBE": null, "ωB97M-V on a cluster": null}}]}, {"of": "Backwards from the path's end over the saddle.", "rates": [{"celsius": 25, "log10_per_second": {"r²SCAN+rVV10": 1.6, "HSE06-D3(BJ)": 0.1, "rev-vdW-DF2": 3.1, "RPBE": 2.6, "ωB97M-V on a cluster": -1.6}, "spread_in_decades": 4.7}, {"celsius": 250, "log10_per_second": {"r²SCAN+rVV10": 6.6, "HSE06-D3(BJ)": 5.8, "rev-vdW-DF2": 7.4, "RPBE": 7.2, "ωB97M-V on a cluster": 4.8}, "spread_in_decades": 2.6}, {"celsius": 600, "log10_per_second": {"r²SCAN+rVV10": 9.3, "HSE06-D3(BJ)": 8.8, "rev-vdW-DF2": 9.8, "RPBE": 9.6, "ωB97M-V on a cluster": 8.2}, "spread_in_decades": 1.6}]}]}, "states": {"about": "All of these are r²SCAN+rVV10's, unless a key names another method. An atom's number is its place in the cell, and a bonded neighbour is any atom within about 1.3 times the sum of the covalent radii, which at a saddle can be a mere contact. Energies count from the surface before the step, with any arriving gas far away. An imaginary wavenumber is from DFT's curvature along a direction that the optimiser's model gave, so its size is roughly a lower limit. Stiff vibrations are the harmonic ones above 1300 cm⁻¹, of the atoms around the reacting bonds alone. A slab's gap and edges are those of the whole thin slab at its k-points, surface states and underside included, so they aren't the material's own. Those points omit Γ, so they can overstate even the slab's gap, and serve only to compare states. Where a molecule has no bound empty level, its LUMO is a state of its box. The dipole is the whole cell's, and is positive where its positive end is on top. Bader's charges are left out where their basins were doubtful, and on a slab with covalent bonds between like atoms, where their signs can mislead. Hirshfeld's are on another scale, and are usually several times smaller. ", "in_order": [{"state": "the surface before the step", "is": "a minimum", "lengths_Å": {"Si49–Si56": 2.36}, "stiff_vibrations_per_cm": [2163, 2208], "bonded_neighbours_Å": {"Si49": "Br85 2.28, Br84 2.30, Si56 2.36, Si46 2.48", "Si56": "H79 1.49, Si53 2.36, Si49 2.36, Si38 2.38"}, "hirshfeld_charges_e": {"Si49": 0.16, "Si56": 0.07}, "gap_eV": {"r²SCAN+rVV10": 1.99, "HSE06-D3(BJ)": 2.43}, "band_edges_from_the_vacuum_eV": {"r²SCAN+rVV10": {"highest_filled": -5.57, "lowest_empty": -3.58}, "HSE06-D3(BJ)": {"highest_filled": -5.82, "lowest_empty": -3.39}}, "dipole_e_Å": -0.2}, {"state": "the arriving gas", "is": "a molecule of HBr", "lengths_Å": {"Br87–H88": 1.42}, "stiff_vibrations_per_cm": [2650], "bonded_neighbours_Å": {"Br87": "H88 1.42", "H88": "Br87 1.42"}, "hirshfeld_charges_e": {"Br87": -0.09, "H88": 0.09}, "homo_lumo_gap_eV": {"r²SCAN+rVV10": 6.77, "HSE06-D3(BJ)": 7.31}}, {"state": "the adsorbed complex", "is": "a minimum off the path, the lowest that was found with the gas whole, which may lie at another site", "energy_eV": -0.27, "lengths_Å": {"Br87–H88": 1.44, "H88–Br84": 2.44, "Br87–Br84": 3.86}, "stiff_vibrations_per_cm": [2165, 2208, 2398], "bonded_neighbours_Å": {"Br84": "Si49 2.34", "Br87": "H88 1.44", "H88": "Br87 1.44"}, "hirshfeld_charges_e": {"Br84": -0.03, "Br87": -0.08, "H88": 0.04}, "gap_eV": {"r²SCAN+rVV10": 1.99, "HSE06-D3(BJ)": 2.43}, "dipole_e_Å": -0.37}, {"state": "the path's start", "is": "a minimum", "energy_eV": -0.21, "lengths_Å": {"Si49–Br87": 4.39, "Si56–H88": 3.62, "Br87–H88": 1.43, "Si49–Si56": 2.37}}, {"state": "the saddle", "is": "a saddle", "energy_eV": 1.29, "lengths_Å": {"Si49–Br87": 3.06, "Si56–H88": 1.68, "Br87–H88": 2.1, "Si49–Si56": 2.8}, "angles_deg": {"H88–Br87–Si49": 32, "Si56–Si49–Br87": 73, "Br87–H88–Si56": 134, "Si49–Si56–H88": 34}, "imaginary_wavenumber_per_cm": 444, "stiff_vibrations_per_cm": [1464, 2200, 2221], "bonded_neighbours_Å": {"Si49": "H88 1.69, H86 1.80, Br85 2.25, Br84 2.26, Si46 2.57, Si56 2.80", "Si56": "H79 1.49, H88 1.68, Si53 2.32, Si38 2.35, Si49 2.80", "Br87": "none", "H88": "Si56 1.68, Si49 1.69"}, "hirshfeld_charges_e": {"Si49": 0.23, "Si56": 0.13, "Br87": -0.26, "H88": -0.05}, "gap_eV": {"r²SCAN+rVV10": 1.47, "HSE06-D3(BJ)": 1.92}, "dipole_e_Å": -0.68}, {"state": "the path's end", "is": "a minimum", "energy_eV": 0.56, "lengths_Å": {"Si49–Br87": 2.34, "Si56–H88": 1.52, "Br87–H88": 2.77, "Si49–Si56": 3.15}, "stiff_vibrations_per_cm": [1995, 2214, 2233], "bonded_neighbours_Å": {"Si49": "H88 1.78, H86 1.79, Br85 2.25, Br84 2.26, Br87 2.34, Si46 2.84", "Si56": "H79 1.48, H88 1.52, Si53 2.30, Si38 2.33", "Br87": "Si49 2.34", "H88": "Si56 1.52, Si49 1.78"}, "hirshfeld_charges_e": {"Si49": 0.23, "Si56": 0.14, "Br87": -0.1, "H88": -0.09}, "gap_eV": {"r²SCAN+rVV10": 1.32, "HSE06-D3(BJ)": 1.73}, "dipole_e_Å": -0.4, "other_bonds_since_the_reactants": "Si49–H88 formed"}]}, "structures": {"about": "Positions in Å of the reacting groups and the atoms that hold them, with the vacuum along +z. The minima and saddles are r²SCAN+rVV10's. The slab is periodic in its plane, so two bonded atoms may be printed a cell apart.", "the path's start": "Si38 3.88 6.75 12.98; Si46 5.69 2.66 13.20; Si49 5.33 3.75 15.40; Si53 1.80 4.15 14.81; Si56 3.75 5.46 14.97; H79 3.64 6.38 16.13; Br84 3.94 2.79 17.03; Br85 7.03 3.60 16.91; H86 6.55 4.93 14.49; Br87 4.81 6.20 19.00; H88 4.48 4.91 18.47", "the saddle": "Si38 3.86 6.79 12.91; Si46 5.68 2.74 13.27; Si49 5.55 3.78 15.61; Si53 1.80 4.05 14.77; Si56 3.53 5.60 14.91; H79 3.14 6.56 15.98; Br84 4.02 2.97 17.06; Br85 7.30 2.99 16.77; H86 6.66 4.97 14.84; Br87 5.74 6.13 17.56; H88 4.95 5.36 15.77", "the path's end": "Si38 3.79 6.83 12.86; Si46 5.76 2.76 13.38; Si49 5.75 3.86 16.00; Si53 1.76 4.10 14.78; Si56 3.44 5.67 14.85; H79 3.29 6.60 16.00; Br84 4.03 2.84 17.02; Br85 7.47 2.82 17.01; H86 6.75 4.94 14.98; Br87 5.77 5.69 17.46; H88 4.77 4.95 14.99"}, "run_times": ["search for the lowest product with the learned potential PET-MAD and D3(BJ), 2 runs (86 to 88 atoms): 214 to 366 s each on 16 vCPUs (AMD EPYC).", "relaxations with the learned potential PET-MAD and D3(BJ) (86 atoms): 161 s on 8 vCPUs (AMD EPYC).", "search for the step's paths with the learned potential PET-MAD and D3(BJ) (88 atoms): 992 s on 16 vCPUs (Intel Xeon).", "starts for a second search with the learned potential PET-MAD and D3(BJ) (88 atoms): 176 s on 8 vCPUs (AMD EPYC).", "searches for saddles and their ends with a learned potential, and not DFT (88 atoms): 15 s on one shared H100.", "single points on a second search's paths with the learned potential PET-MAD and D3(BJ) (88 atoms): 38 s on 4 vCPUs (Intel Xeon).", "first guesses at the step's saddles with the learned potential PET-MAD and D3(BJ) (88 atoms): 185 s on 16 vCPUs (AMD EPYC).", "relaxations with a learned potential, and not DFT (88 atoms): 48 s on one shared H100.", "single points of a molecule or a capped cluster in HSE06-D3(BJ), ωB97M-V, r²SCAN+rVV10, in a triple-zeta basis, in PySCF, 2 runs (2 to 22 atoms): 10 to 233 s each on 8 vCPUs (AMD EPYC).", "single points of a molecule or a capped cluster in HSE06-D3(BJ), ωB97M-V, r²SCAN+rVV10, in a triple-zeta basis, in PySCF, 3 runs (24 atoms): 175 to 211 s each on 16 vCPUs (AMD EPYC, Intel Xeon)."]}